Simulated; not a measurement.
{"formula": "ZnV3O8", "space_group": "Iba2", "property": "surface energy and band edges", "of": {"face": "(1 1 0)", "termination": "O, with O at 0.11 Å and 2 O at 0.27 Å beneath it as cut"}, "method": {"name": "r²SCAN+U (U = 1 eV on V) on a slab, with HSE06 for the band edges that are marked so", "program": "dft", "known_error": "Magnets with a gap are untested, and on ten faces of other crystals ionisation energies were on average 0.8 eV too low in r²SCAN and 0.4 eV off in HSE06, and up to 1.7 and 1.1 too low. No slab in those tests had a U."}, "notes": ["The slab was started in the crystal's magnetic order, and no other was tried at the face.", "The moments are sizes, for each element's outermost atoms, however deep those lie. Each is within a sphere whose radius is about 0.4 of its atom's shortest bond, so a change in that bond at the face changes the value by that alone.", "The cut breaks 8.2 V–O (2.00 to 2.17 Å) and 2.7 Zn–O (2.16 Å) bonds per nm², for the two new faces together.", "In the slab's middle, the orbitals that have a U started from the crystal's own filling. Near its faces they went on from a thinner slab's, which had started from that too. The free atoms were slightly shaken. The outer ions' other fillings weren't searched, and one may lie lower.", "The slab is bare and stoichiometric. A learned potential (PET-OMat) chose its cut and starting positions, from which r²SCAN+U relaxed it, with its middle held. A reconstruction may have been missed.", "The remaining notes are on the crystal's structure and ground state.", "r²SCAN+U can choose the wrong magnetic order, or give one to a crystal that really has none.", "A U can give moments to a compound with one d electron that really has none, as it does the metal SrVO₃, and VO₂, whose ions really pair."], "caution": "Some of these results are doubtful; see the notes after them.", "values": {"surface_energy_J_per_m2": 0.38, "ionisation_energy_eV": 6.4, "electron_affinity_eV": 4.81, "ionisation_energy_hse06_eV": 7.37, "electron_affinity_hse06_eV": 4.42, "gap_at_face_eV": 1.59, "tensile_surface_stress_averaged_over_directions_N_per_m": 3.6, "outer_atoms_move_out_from_slab_middle_A": {"O": -0.17}, "moment_within_spheres_of_topmost_atoms_μB": {"V": 0.03}, "their_moment_within_spheres_in_the_crystal_μB": {"V": 0.04}}, "structure": {"cell": {"a": 9.831, "b": 14.295, "c": 8.417}, "sites": [["Zn", "8c", 0.1723, 0.1561, 0], ["V", "8c", 0.0561, 0.298, 0.6943], ["V", "8c", 0.1591, 0.1505, 0.3836], ["V", "8c", 0.1677, 0.4777, 0.1891], ["O", "8c", 0.0105, 0.1103, 0.4357], ["O", "8c", 0.018, 0.4203, 0.6838], ["O", "8c", 0.0876, 0.2334, 0.2044], ["O", "8c", 0.1449, 0.2624, 0.5316], ["O", "8c", 0.1509, 0.2732, 0.8566], ["O", "8c", 0.2277, 0.4229, 0.0293], ["O", "8c", 0.2247, 0.0814, 0.1997], ["O", "8c", 0.2173, 0.4199, 0.3454]], "relaxed_in": "r²SCAN+U (U = 1 eV on V)", "starting_structure": "a measured one from the Crystallography Open Database", "slab": {"atoms": 144, "thickness_A": 24.3, "surface_cell": {"a": 8.42, "b": 9.64, "gamma": 64.1}}}, "ground_state": {"method": "r²SCAN+U", "program": "dft", "energy_above_hull_meV_per_atom": 0, "magnetic_order": "ferromagnetic", "kind_of_order_is_decided_in_this_method": false}, "notes_on_the_results": {"notes": ["In HSE06 the crystal and the slab may have their open shells in different states, so its band edges are less sure.", "The remaining notes are on the crystal's structure and ground state.", "The magnetic order is undecided, since the lowest states are too close to rank with confidence.", "The gap depends on the order: in r²SCAN+U and on the same k-points, another state, with opposed spins and no net moment, has a gap that is 0.06 eV wider."]}, "run_times": {"this_property": ["The learned potential PET-OMat, first guess at the structure, which DFT may not use (48 atoms): 11 s on 4 vCPUs (AMD EPYC).", "The learned potential PET-OMat, screening and relaxations of candidate slabs, 5 runs: from 10 s (at most 96 atoms) to 22 min (at most 200 atoms, 9 faces) on 16 vCPUs (AMD EPYC), summing to 39 min.", "r²SCAN+U relaxation in a fixed cell, 6 runs (spin-polarised): from 1.7 min (48 atoms, 3×3×3 k-mesh, 6 steps) to 4.5 min (144 atoms, 4 k-points, cell with vacuum, 7 steps) on 16 vCPUs (AMD EPYC), summing to 18 min.", "r²SCAN+U single point, 9 runs (spin-polarised): from 30 s (48 atoms, 3×3×3 k-mesh) to 6.0 min (96 atoms, 9 k-points, cell with vacuum) on 16 vCPUs, summing to 21 min.", "r²SCAN+U single point, 2 runs (240 atoms, 6 k-points, spin-polarised, cell with vacuum): 10 to 16 min each on 32 vCPUs (AMD EPYC).", "r²SCAN+U single point with band energies, 3 runs (spin-polarised): from 19 s (48 atoms, 16 k-points, bands at 1 k-point) to 9.8 min (144 atoms, 9 k-points, bands at 17 k-points, cell with vacuum) on 16 vCPUs (AMD EPYC), summing to 19 min.", "HSE06 single point with band energies (48 atoms, 16 k-points, bands at 1 k-point, spin-polarised): 2.1 min on 32 vCPUs (AMD EPYC).", "HSE06 single point (96 atoms, 4 k-points, spin-polarised, cell with vacuum): 1.7 h on 32 vCPUs (AMD EPYC).", "HSE06 single point, unfinished (96 atoms, 4 k-points, spin-polarised, cell with vacuum): 20 h on 32 vCPUs (AMD EPYC).", "r²SCAN+U single point, out of memory, 2 runs (240 atoms, 30 k-points, spin-polarised, cell with vacuum): 30 to 59 s each on 32 vCPUs (Intel Xeon).", "Together these used 735 vCPU-hours.", "These runs were for 4 cuts of its faces together."]}}